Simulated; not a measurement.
{"formula": "Sc5Mg2RuIr2", "space_group": "P4/mbm", "property": "electric field gradients and quadrupole couplings", "method": {"name": "r²SCAN", "program": "dft", "known_error": "These runs use's own PAW data, which differ from the ground state's."}, "notes": ["The gradients are for atoms at rest. Vzz is the tensor's principal value of largest size. A coupling is the size of eQVzz/h, for the isotope's tabulated quadrupole moment Q (Stone, IAEA, INDC(NDS)-0833, 2021). A site's number counts its element's sites in the structure's order.", "Spin–orbit coupling is left out, which can move the gradients at and beside Ir. In our tests it moved some heavy elements' by next to nothing, and Bi's in Bi₂Se₃ by over half."], "caution": "Some of these results are doubtful; see the notes after them.", "structure": {"cell": {"a": 11.133, "c": 3.255}, "sites": [["Sc", "2c", 0, 0.5, 0.5], ["Sc", "8j", 0.0587, 0.1922, 0.5], ["Mg", "4g", 0.1818, 0.6818, 0], ["Ru", "2a", 0, 0, 0], ["Ir", "4g", 0.3656, 0.8656, 0]], "relaxed_in": "r²SCAN", "starting_structure": "a calculated one from the Alexandria database"}, "values": {"sites": {"Sc1": {"Vzz_1e21_V_per_m2": 6.39, "asymmetry": 0.39, "isotope": "45Sc", "quadrupole_coupling_size_MHz": 34.0, "highest_NQR_line_MHz": 7.18}, "Sc2": {"Vzz_1e21_V_per_m2": 5.62, "asymmetry": 0.52, "isotope": "45Sc", "quadrupole_coupling_size_MHz": 29.9, "highest_NQR_line_MHz": 6.22}, "Mg": {"Vzz_1e21_V_per_m2": 0.53, "asymmetry": 0.8, "isotope": "25Mg", "quadrupole_coupling_size_MHz": 2.54, "highest_NQR_line_MHz": 0.693}, "Ru": {"Vzz_1e21_V_per_m2": -13.3, "asymmetry": 0.0, "isotope": "101Ru", "quadrupole_coupling_size_MHz": 148, "highest_NQR_line_MHz": 44.4}, "Ir": {"Vzz_1e21_V_per_m2": 7.35, "asymmetry": 0.79, "Vzz_axis": "at right angles to c", "isotope": "191Ir", "quadrupole_coupling_size_MHz": 145, "highest_NQR_line_MHz": 79.7}}}, "ground_state": {"method": "r²SCAN", "program": "dft", "energy_above_hull_meV_per_atom": 116, "magnetic_order": "none"}, "notes_on_the_results": {"notes": ["By Löwdin's projections in the DFT code, Ir's d orbitals hold 8.28 electrons, and dxy + dx²−y² − (dxz + dyz)/2 − dz² is −0.01, with z along the axis of Vzz. These counts move charge from anions to cations, so they compare only between sites with like neighbours, and to about 0.03 electron. A positive imbalance makes Vzz more positive, but uneven p orbitals, which aren't counted, often outweigh it.", "The gradient at Ir is less sure than the known error says.", "At Sc1, Sc2, Mg and Ru, a coarser mesh of k-points may change the gradient by up to a quarter, or by 0.04 × 10²¹ V/m² where it is small."]}, "run_times": {"this_property": ["r²SCAN single point with electric field gradients (20 atoms, 500 k-points): 2.6 min on 4 vCPUs (Intel Xeon).", "r²SCAN single point with electric field gradients on a coarser k-mesh as a check (20 atoms, 256 k-points): 54 s on 4 vCPUs (Intel Xeon).", "r²SCAN single point (20 atoms, 256 k-points): 34 s on 16 vCPUs (Intel Xeon).", "Together these used 23 vCPU-minutes."]}}